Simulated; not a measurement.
{"formula": "BaRuIrO6", "space_group": "P312", "property": "electric field gradients and quadrupole couplings", "method": {"name": "r²SCAN", "program": "dft", "known_error": "These runs use the DFT code's usual PAW data, as the ground state did."}, "notes": ["The gradients are for atoms at rest. Vzz is the tensor's principal value of largest size. A coupling is the size of eQVzz/h, for the isotope's tabulated quadrupole moment Q (Stone, IAEA, INDC(NDS)-0833, 2021).", "Spin–orbit coupling is left out, which can move the gradients at and beside Ir. In our tests it moved some heavy elements' by next to nothing, and Bi's in Bi₂Se₃ by over half.", "The gradients are those of the magnetic state, whose order, uneven filling of the orbitals or slight distortion can give a site a gradient or an asymmetry that the structure's symmetry forbids. Where it makes a site's atoms differ, the largest is given. An NQR line leaves out the hyperfine field of that order, which would split it.", "The remaining notes are on the crystal's structure and ground state.", "The magnetic orders were compared without spin–orbit coupling, which is strong on Ru and Ir, and can change which is lowest.", "r²SCAN can choose the wrong magnetic order, or give one to a crystal that really has none."], "caution": "Some of these results are doubtful; see the notes after them.", "values": {"sites": {"Ba": {"Vzz_1e21_V_per_m2": -5.46, "asymmetry": 0.0, "isotope": "137Ba", "quadrupole_coupling_size_MHz": 31.2, "highest_NQR_line_MHz": 15.6}, "Ru": {"Vzz_1e21_V_per_m2": 4.45, "asymmetry": 0.0, "isotope": "101Ru", "quadrupole_coupling_size_MHz": 49.5, "highest_NQR_line_MHz": 14.8}, "Ir": {"Vzz_1e21_V_per_m2": -23.2, "asymmetry": 0.0, "Vzz_axis": "along c", "isotope": "191Ir", "quadrupole_coupling_size_MHz": 459, "highest_NQR_line_MHz": 229}, "O": {"Vzz_1e21_V_per_m2": -5.31, "asymmetry": 0.97, "isotope": "17O", "quadrupole_coupling_size_MHz": 3.29, "highest_NQR_line_MHz": 0.873}}}, "structure": {"cell": {"a": 5.289, "c": 5.586}, "sites": [["Ba", "1a", 0, 0, 0], ["Ru", "1d", "1/3", "2/3", 0.5], ["Ir", "1f", "2/3", "1/3", 0.5], ["O", "6l", 0.0018, 0.3897, 0.6896]], "relaxed_in": "r²SCAN", "starting_structure": "a calculated one from the Alexandria database"}, "ground_state": {"method": "r²SCAN", "program": "dft", "energy_above_hull_meV_per_atom": 14, "magnetic_order": "antiferromagnetic"}, "notes_on_the_results": {"notes": ["By Löwdin's projections in the DFT code, Ir's d orbitals hold 6.79 electrons, and dxy + dx²−y² − (dxz + dyz)/2 − dz² is −0.33, with z along the axis of Vzz. These counts move charge from anions to cations, so they compare only between sites with like neighbours, and to about 0.03 electron. A positive imbalance makes Vzz more positive, but uneven p orbitals, which aren't counted, often outweigh it.", "The gradient at Ir is less sure than the known error says.", "The gradient at Ir or Ru depends on how its open d shell is filled, which spin–orbit coupling, left out here, can change. In our tests on four salts of Fe with nearly degenerate d orbitals, the splittings were mostly 1.6 to 3 times too large.", "Where the asymmetry is near 1, Vzz's sign and axis say little.", "The remaining notes are on the crystal's structure and ground state.", "Without a U, the gap in r²SCAN of a compound with moments on an open d shell can be several times too narrow.", "We don't give the band gap with spin–orbit coupling, which is in doubt."]}, "run_times": {"this_property": ["r²SCAN single point with electric field gradients (18 atoms, 196 k-points, spin-polarised): 35 s on 4 vCPUs (Intel Xeon).", "r²SCAN single point (18 atoms, 196 k-points, spin-polarised): 26 s on 16 vCPUs (AMD EPYC).", "Together these used 9.3 vCPU-minutes."]}}